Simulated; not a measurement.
{"formula": "Ce2N2Se", "space_group": "P-3m1", "property": "vacancy", "of": {"defect": "Ce vacancy", "charge": 0}, "method": {"name": "r²SCAN supercell, relaxed in a fixed cell", "program": "dft", "known_error": "In 25 pure metals the vacancy's energy was 0.3 eV from the measured one on average and up to 1.1 eV off, and five vacancies other than O's in compounds with a gap were 0.2 to 1.1 eV too low; no alloy or metallic compound was checked, and of magnetic compounds only two oxides, whose O vacancies were 0.3 and 0.9 eV too high."}, "notes": ["It is in a supercell of 60 atoms that repeats every 10.5 Å.", "Without a U, a semilocal functional misjudges the 4f shell of Ce. So a vacancy that changes the number of 4f electrons may be 1 eV or more off, and in an oxide one that adds to them is probably too cheap.", "In the compound the chemical potential of Ce is at most its element's, and wherever it is lower, the vacancy costs less by as much.", "Only the neutral defect was calculated, though in a crystal with a gap a charged one may cost less.", "The remaining notes are on the crystal's structure and ground state.", "The gap in r²SCAN is typically 20 to 30% too narrow, by our tests."], "caution": "Some of these results are doubtful; see the notes after them.", "values": {"formation_energy_with_its_atom_put_in_its_element_eV": 8.23, "element_as": "fcc Ce (space group Fm-3m)", "change_of_net_moment_muB": 0.0}, "structure": {"cell": {"a": 3.929, "c": 6.984}, "sites": [["Ce", "2d", "1/3", "2/3", 0.2972], ["N", "2d", "1/3", "2/3", 0.6239], ["Se", "1a", 0, 0, 0]], "relaxed_in": "r²SCAN", "starting_structure": "a calculated one from the Materials Project"}, "ground_state": {"method": "r²SCAN", "program": "dft", "energy_above_hull_meV_per_atom": 0, "magnetic_order": "none"}, "notes_on_the_results": {"notes": ["With no atom moved, it would take 13.26 eV in a run without spin, and perhaps far less with spin.", "Relaxing moves the nearest atoms: 4 N by between 0.71 Å inwards and 0.49 Å outwards. That counts only the distance from the site, and the whole move is up to 1.43 Å. The distances that shorten by 0.4 Å or more, to under 3.6 Å, are 1 N–N from 2.85 to 1.17 Å, 1 Ce–N from 4.54 to 3.27 Å and 1 N–N from 3.93 to 3.07 Å.", "The crystal's gap in r²SCAN is 1.10 eV, and the vacancy leaves 2.0 electrons in levels about 0.2 eV under the conduction band. In so small a cell, the vacancy's energy can lie 0.5 eV from a lone one's.", "A learned potential (PET-OMat) gave DFT its first guess. It also pushed the atoms around this vacancy to look for other minima, and the lowest that it reached in that way led DFT to the form that counts. Such a search can miss a still lower one. Five further starting structures for DFT had a new bond or two between the vacancy's anions, or one anion moved into the empty site. Those gave no clearly lower form. Also relaxed: the same site from a starting structure with bonded anions, 0.25 eV higher (its largest move is N's 2.46 Å, its shortest new contact is N–N at 1.14 Å and its highest filled level lies about 1.2 eV above the valence band); the same site from a starting structure with an anion in the empty site, 0.31 eV higher (its largest move is N's 2.38 Å, its shortest new contact is N–N at 1.31 Å and its highest filled level lies about 1.2 eV above the valence band); the same site from a starting structure with an anion in the empty site, 0.49 eV higher (its largest move is N's 1.38 Å, its shortest new contact is N–N at 1.28 Å and its highest filled level lies about 1.3 eV above the valence band); the same site from a starting structure with bonded anions, 0.94 eV higher; the same site from the undistorted crystal, 3.67 eV higher."]}, "run_times": {"this_property": ["The learned potential PET-OMat, relaxations of a supercell with a vacancy (59 atoms, 1 defect position): 61 s on 16 vCPUs (AMD EPYC).", "r²SCAN relaxation in a fixed cell, 13 runs (9 k-points): from 45 s (59 atoms, 7 steps) to 8.4 min (59 atoms, spin-polarised, 15 steps) on 16 vCPUs (AMD EPYC), summing to 37 min.", "r²SCAN single point, 18 runs (59 atoms): from 21 s (9 k-points) to 1.9 min (9 k-points, spin-polarised) on 16 vCPUs (AMD EPYC), summing to 22 min.", "r²SCAN single point, 2 runs (5 atoms): 5 s (108 k-points) and 6 s (324 k-points) on 4 vCPUs (AMD EPYC).", "Together these used 16 vCPU-hours.", "Its runs, timed or not, include those on the perfect crystal, but not any shared ones behind its element's energy."]}}